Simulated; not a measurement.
{"formula": "AcTeBr", "space_group": "Pnma", "property": "refractive index and optical absorption", "method": {"name": "r²SCAN+rVV10 by independent particles, moved to HSE06's gap, without excitons, local fields, phonons or spin–orbit coupling", "program": "dft", "known_error": "In our tests on 54 crystals with direct gaps over 1.2 eV, it missed the refractive index measured below the gap by 3% on average, while Abbe numbers were about a quarter too high, and absorption near the edge was often only half the measured."}, "notes": ["If p, d or f levels of Te form a band edge, spin–orbit coupling mixes them, which can brighten a weak or forbidden transition, though not one that parity forbids, and can shrink the spread between polarisations.", "The onsets share the error of HSE06's gap. In our tests on 150 semiconductors to which it gave 1 to 4 eV, HSE06 missed the measured gap by 0.3 eV on average, and was up to about 1 eV too narrow in ionic ones.", "The remaining notes are on the crystal's structure and ground state.", "The gap in r²SCAN+rVV10 is typically 20 to 30% too narrow, by our tests.", "With spin–orbit coupling a gap in r²SCAN+rVV10 is usually too narrow, so it needn't be nearer the real one than the gap without."], "caution": "Some of these results are doubtful; see the notes after them.", "structure": {"cell": {"a": 8.339, "b": 4.742, "c": 9.95}, "sites": [["Ac", "4c", 0.2483, 0.25, 0.1333], ["Te", "4c", 0.0422, 0.25, 0.8289], ["Br", "4c", 0.1346, 0.25, 0.4405]], "relaxed_in": "r²SCAN+rVV10", "starting_structure": "a guess, made by putting other elements into another crystal's structure, and relaxing or resizing it with learned potentials"}, "values": {"refractive_index_at_long_wavelengths": 2.55, "electronic_permittivity": 6.52, "refractive_index_at_589_nm": 2.76, "refractive_index_at_589_nm_by_polarisation": {"along a": 2.8, "along b": 2.8, "along c": 2.68}, "birefringence_at_long_wavelengths": 0.074, "birefringence_at_589_nm": 0.119, "abbe_number": null, "onset_of_direct_absorption_at_1_per_μm_eV": 2.56, "onset_above_band_gap_eV": 0.83, "onset_of_direct_absorption_at_10_per_μm_eV": 3.54, "direct_absorption_at_589_nm_per_μm": 0.083, "efficiency_of_an_ideal_solar_cell_0.5_μm_thick_by_direct_absorption_percent": 9.0}, "ground_state": {"method": "r²SCAN+rVV10", "program": "dft", "energy_above_hull_meV_per_atom": 0, "magnetic_order": "none"}, "notes_on_the_results": {"notes": ["Every transition is moved up by 0.32 eV, which makes the least direct gap 1.73 eV, as in HSE06. That is also its band gap.", "The transition across r²SCAN+rVV10's least direct gap, at Γ, is forbidden or nearly so: its Kane energy 2|p|²/m is under 0.01 eV. The first transition at that point whose mean Kane energy is 1 eV or more lies 1.17 eV higher.", "Direct absorption that is under 1 per μm, but can still matter in a thick piece, begins at the least direct gap of 1.73 eV.", "Some polarisation reaches 1 per μm at 2.46 eV, and at 3.18 eV all of them do, a spread of 0.72 eV. By axis, it is first reached at 2.46 eV along a, 2.70 eV along b and 3.18 eV along c.", "Up to 9 eV, the mean ε₂, smoothed by 0.1 eV, has a peak of 12 at 5.3 eV.", "Light of 589 nm lies above the direct gap, so the index there is the real part of a complex one, which we haven't tested and which can change fast with the wavelength. The mean index rises by 0.2118 from 656 to 486 nm, for an Abbe number of 8.3, which doesn't count, since the crystal absorbs at or near those wavelengths.", "Sunlight (AM1.5G) offers 21.7 mA/cm² above the band gap of 1.73 eV, of which a film 500 nm thick on a mirror, with no reflection at its front, absorbs 7.0. With only the radiative loss of a perfect absorber with that gap, a film's efficiency would be 9.0%.", "Spin–orbit coupling, which is left out, narrows the least direct gap by 0.27 eV, and may move the onsets by as much. The absorption at 589 nm could then be much stronger."]}, "run_times": {"this_property": ["HSE06 single point (12 atoms, 32 k-points): 41 s on 16 vCPUs (Intel Xeon).", "r²SCAN+rVV10 single point with independent-particle optics, 2 runs (12 atoms, 54 k-points): 82 s (1 k-point for the optics, 68 empty bands) and 23 min (116 empty bands, k·p interpolation between the k-points) on 4 vCPUs (Intel Xeon).", "Together these used 1.8 vCPU-hours."]}}